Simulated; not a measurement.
{"formula": "Sr3MgH8", "space_group": "P6_3mc", "property": "band gap", "method": {"name": "HSE06, without phonons or spin–orbit coupling, but for the values that name the coupling", "program": "dft", "known_error": "In our tests on 150 semiconductors to which it gave 1 to 4 eV, HSE06 missed the measured gap by 0.3 eV on average, and was up to about 1 eV too narrow in ionic ones."}, "notes": ["HSE06's band edges were sought on its k-mesh, at points where the ground state's bands lie at or near their edges, and where its own levels pointed to a narrower gap. So a place that symmetry doesn't fix is usually taken from those bands, and is only rough.", "Coordinates of k are in the reciprocal axes of the conventional cell."], "structure": {"cell": {"a": 7.749, "c": 5.892}, "sites": [["Sr", "6c", 0.1716, 0.8284, 0], ["Mg", "2b", "1/3", "2/3", 0.4972], ["H", "2a", 0, 0, 0.2841], ["H", "2b", "1/3", "2/3", 0.8429], ["H", "6c", 0.1821, 0.8179, 0.5849], ["H", "6c", 0.4537, 0.5463, 0.2771]], "relaxed_in": "r²SCAN", "starting_structure": "a calculated one from the Alexandria database"}, "values": {"band_gap_eV": 3.99, "gap_type": "indirect", "valence_top_at": "near k = (0, 0, 0.38)", "conduction_bottom_at": "H", "least_direct_gap_eV": 4.43, "least_direct_gap_at": "near k = (0.26, 0.26, 0.43)", "band_gap_with_spin_orbit_eV": 3.99}, "ground_state": {"method": "r²SCAN", "program": "dft", "energy_above_hull_meV_per_atom": 28, "band_gap_eV": 3.52, "magnetic_order": "none"}, "notes_on_the_results": {"notes": ["Spin–orbit coupling doesn't change the gap in r²SCAN on this structure, and so is taken not to change HSE06's."]}, "run_times": {"this_property": ["HSE06 single point with band energies (24 atoms, 36 k-points, bands at 6 k-points): 38 s on 16 vCPUs (Intel Xeon).", "r²SCAN+SOC single point with band energies (24 atoms, 36 k-points, with a search for the band edges over many further k-points): 26 s on 16 vCPUs (Intel Xeon).", "Together these used 17 vCPU-minutes.", "Of these, the runs added for a study of the band edges with spin–orbit coupling (methods run: r²SCAN+SOC) used 6.9 vCPU-minutes.", "A calculation may also rest on runs that weren't added for it."]}}